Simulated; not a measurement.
{"formula": "ZrNbNi6", "space_group": "P-6m2", "property": "optical response and colour of a metal", "method": {"name": "r²SCAN", "program": "dft", "known_error": "In our tests on 21 metals, its reflectance near 633 nm missed the measured one by 4 percentage points in the median, but by 19 to 28 in copper, TiN and AuAl₂, and in an earlier test by 38 in VN."}, "notes": ["The spectrum is that of independent particles, without local fields or spin–orbit coupling. The free electrons' damping isn't calculated, but taken as 0.1 eV. The transitions between bands are smeared by 0.1 eV, and their lifetimes, which would smooth peaks and dips, are left out.", "A reflectance is a flat surface's at normal incidence, and the colour is that of its mirror reflection in daylight. They and ε are means over polarisations. The film is free-standing and has that mean ε, and the sunlight is AM1.5G. The sphere is far smaller than the wavelength, and a value for a range is a mean over photon energy. The dip is the lowest clear local minimum from 390 to 750 nm, and its place is only rough.", "The lowest plasmon is taken as the first energy at which ε₁ rises through zero with an ε₂ under 2, or under 5 if that zero is sharp. The strongest peak of energy loss can lie far higher. Over 8 eV ε₁ often grazes zero, so the plasmon can be many eV wide, and another zero could have counted. Its energy hasn't been tested against measurement."], "values": {"unscreened_plasma_energy_of_free_electrons_eV": 2.95, "least_unscreened_plasma_energy_over_polarisations_eV": 2.66, "polarisation_of_plasmon_and_onset": "along c", "lowest_plasmon_eV": 10.43, "interband_onset_eV": null, "reflectance_percent": {"450 nm": 63, "550 nm": 65, "633 nm": 62, "650 nm": 61}, "permittivity_at_633_nm": {"ε1": 13, "ε2": 43}, "dip_in_reflectance": {"wavelength_nm": 390, "reflectance_percent": 56}, "interband_ε2": {"0.5 eV": 25, "0.75 eV": 23, "1 eV": 28, "1.25 eV": 37, "1.5 eV": 42, "2 eV": 44, "3 eV": 19, "5 eV": 8.4}, "colour_CIELAB": {"L*": 84, "a*": -2, "b*": 2, "C*": 3}, "sunlight_absorbed_by_an_opaque_piece_percent": 39, "daylight_through_a_10_nm_film_percent": 10, "width_of_hyperbolic_range_eV": 0.0, "absorption_of_a_small_sphere_in_water_um2_per_um3": {"400 to 700 nm": 9.1, "700 to 1350 nm": 2.3}, "mean_interband_ε2_from_800_to_2500_nm": 31}, "structure": {"cell": {"a": 5.17, "c": 4.285}, "sites": [["Zr", "1a", 0, 0, 0], ["Nb", "1d", "1/3", "2/3", 0.5], ["Ni", "3j", 0.5048, 0.4952, 0], ["Ni", "3k", 0.8237, 0.1763, 0.5]], "relaxed_in": "r²SCAN", "starting_structure": "a calculated one from the Alexandria database"}, "ground_state": {"method": "r²SCAN", "program": "dft", "energy_above_hull_meV_per_atom": 13, "magnetic_order": "none"}, "notes_on_the_results": {"notes": ["The free electrons' plasma energy is 2.95 eV (2.7 across c and 3.4 along c). The plasmon is given for light polarised along c, where the crystal conducts best. That polarisation's ε₁ first rises through zero at 0.65 eV, but with an ε₂ of 16 that is too damped to count as a plasmon. The lowest zero that is sharp, or has little loss, is the plasmon at 10.43 eV.", "Up to 8 eV, the mean ε₂ of the transitions between bands has a local peak of 45 at 2.0 eV. For light polarised along c, the ε₂ of the transitions between bands is already over 1 at 0.3 eV, the lowest energy that is looked at, so no onset is given. A clear window, in which it stays under 1 just above the plasmon, is looked for only where the plasmon lies under 5 eV.", "At 633 nm, depending on the polarisation, it reflects 63% across c and 59% along c, a contrast of 4 points.", "The absorption of a small sphere of it in water has no strong, clear peak between 0.5 and 5 eV, but rises to 61 μm² per μm³ by 5 eV. The sphere's plasmon needs ε₁ near −3.5 and a small ε₂.", "From 2.97 eV to 3.37 eV, ε₁ is negative for one polarisation and positive for another, and that is the widest of several such stretches. But to count as hyperbolic it has to be larger in size than ε₂ in both, and no such range is 0.05 eV wide. Within that stretch it comes nearest at 3.24 eV, where ε is −5.6 + 21i across c and 3.4 + 18i along c."]}, "run_times": {"this_property": ["r²SCAN single point with independent-particle optics (8 atoms, 810 k-points, 73 empty bands, k·p interpolation between the k-points): 22 min on 4 vCPUs (AMD EPYC)."]}}